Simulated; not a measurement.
{"formula": "Ag2Br3Cl", "space_group": "Pm", "property": "band gap", "method": {"name": "HSE06, without phonons or spin–orbit coupling", "program": "dft", "known_error": "We have no test on such magnets, and in our tests on 44 magnetic insulators of 3d metals HSE06 missed the measured gap by 0.7 eV on average."}, "notes": ["Whether the gap is direct is judged in the zone of the magnetic cell, which is twice as large as the crystal's primitive cell and folds its bands.", "The remaining notes are on the crystal's structure and ground state.", "Without a U, r²SCAN+rVV10 can turn an insulating oxide or halide with moments into a metal.", "r²SCAN+rVV10 can give a metal moments that are too large, or that the real one lacks, and can choose the wrong order."], "structure": {"cell": {"a": 6.873, "b": 3.698, "c": 6.961, "beta": 116.49}, "sites": [["Ag", "1a", 0, 0, 0], ["Ag", "1b", 0.4908, 0.5, 0.4954], ["Br", "1a", 0.2324, 0, 0.5074], ["Br", "1a", 0.753, 0, 0.4914], ["Br", "1b", 0.7351, 0.5, 1.0018], ["Cl", "1b", 0.246, 0.5, 0.0053]], "relaxed_in": "r²SCAN+rVV10", "starting_structure": "a calculated one from the Open Quantum Materials Database"}, "values": {"band_gap_eV": 0.63, "gap_type": "indirect", "least_direct_gap_eV": 1.08, "sizes_of_the_largest_moments_within_atomic_spheres_μB": {"Ag": 0.35, "Br": 0.29, "Cl": 0.21}}, "ground_state": {"method": "r²SCAN+rVV10", "program": "dft", "energy_above_hull_meV_per_atom": 21, "band_gap_eV": 0.0, "magnetic_order": "antiferromagnetic"}, "notes_on_the_results": {"notes": ["The structure was relaxed as a metal's, since r²SCAN+rVV10 leaves it no gap."]}, "run_times": {"this_property": ["HSE06 single point with band energies, 4 runs (12 atoms, 48 k-points, spin-polarised): from 75 s to 3.0 min (both of those: bands at 17 k-points) on 16 vCPUs, summing to 8.4 min.", "PBEsol+U single point (12 atoms, 8 k-points, spin-polarised): 11 s on 4 vCPUs (Intel Xeon).", "HSE06 single point (12 atoms, 48 k-points, spin-polarised): 36 s on 16 vCPUs (AMD EPYC).", "Together these used 2.4 vCPU-hours."]}}